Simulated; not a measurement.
{"formula": "Bi2Mo3O12", "space_group": "P2_1/c", "property": "an insulator's optical gap, which is its quasiparticle gap less the exciton's binding", "method": {"name": "G₀W₀ with the Bethe–Salpeter equation, starting from the crystal as relaxed in r²SCAN", "program": "dft", "as_run": ["Optical gap by G₀W₀ and the Bethe–Salpeter equation, in the DFT code, from r²SCAN's states on its structure from r²SCAN. Spin–orbit coupling, phonons and the ions' screening are left out."], "by_quantity": ["optical gap: G₀W₀ and the Bethe–Salpeter equation, for the lowest exciton, which may be dark or indirect"], "in_general": "The lowest singlet exciton's binding energy is taken off G₀W₀'s gap from r²SCAN, which copper can make 1 eV too low. Spin–orbit coupling, phonons and the ions' screening are left out. The result missed 45 measured optical gaps above 3 eV by 0.4 eV on average, against HSE06's 0.8. It was 0.3 eV too high in d⁰ and f⁰ oxides under 5 eV, probably partly because our basis is incomplete, and averaged 0.3 too low above 5 eV. The DFT code calculates the quasiparticle levels and solves the equation. Our own scripts extrapolate both in k-points and basis, subtract the binding from the gap, and use the Wannier–Mott formula for an exciton that is too wide.", "caveats": ["No parameter was fitted to measurement, but r²SCAN is G₀W₀'s usual start here because it came nearest to measured gaps in tests, which may have included this crystal."]}, "notes": ["Optical gap by G₀W₀ and the Bethe–Salpeter equation, in the DFT code, from r²SCAN's states on its structure from r²SCAN. Spin–orbit coupling, phonons and the ions' screening are left out."], "values": {"optical_gap_by_G₀W₀_and_the_Bethe–Salpeter_equation_in_eV": 3.68, "energy_of_the_lowest_direct_exciton_by_G₀W₀_and_the_Bethe–Salpeter_equation_in_eV": 3.71, "excess_of_the_least_direct_gap_over_the_band_gap_by_G₀W₀_before_the_exciton_in_eV": 0.03, "binding_energy_of_the_exciton_that_the_optical_gap_counts_in_eV": 0.5, "band_gap_by_G₀W₀_before_the_exciton_in_eV": 4.18, "is_found_to_have_a_dark_or_weak_lowest_exciton_with_no_bright_line_within_0.4_eV_(counted_as_no_if_its_brightness_isn't_calculated)": false}, "structure": {"cell": {"a": 7.709, "b": 11.463, "c": 11.951, "beta": 114.61}, "sites": [["Bi", "4e", 0.09, 0.1294, 0.4181], ["Bi", "4e", 0.2634, 0.6329, 0.7562], ["Mo", "4e", 0.0435, 0.6139, 0.4191], ["Mo", "4e", 0.2601, 0.1321, 0.8006], ["Mo", "4e", 0.4241, 0.6501, 0.1073], ["O", "4e", 0.0444, 0.2087, 0.8007], ["O", "4e", 0.0606, 0.0542, 0.2394], ["O", "4e", 0.1276, 0.2108, 0.0783], ["O", "4e", 0.1345, 0.5493, 0.5777], ["O", "4e", 0.1564, 0.0584, 0.6603], ["O", "4e", 0.2219, 0.6962, 0.1489], ["O", "4e", 0.2319, 0.7043, 0.4328], ["O", "4e", 0.2962, 0.5606, 0.9791], ["O", "4e", 0.3035, 0.0289, 0.9111], ["O", "4e", 0.3754, 0.2069, 0.4284], ["O", "4e", 0.4568, 0.0503, 0.2799], ["O", "4e", 0.4881, 0.185, 0.7973]], "relaxed_in": "r²SCAN", "starting_structure": "a calculated one from the Materials Project"}, "notes_on_the_results": {"notes": ["Band gap by G₀W₀: 4.18 eV, indirect, from a point near k = (0.17, 0, 0.33) to Γ. At their nearest, the two edges' k-points lie 0.29 Å⁻¹ apart. The least direct gap is 4.21 eV, at a point near k = (0.05, 0.06, 0.37). Other k-points, in another valley or along a flat band, lie so near an edge in energy that whether the gap is direct is too close to tell. Taken at face value, the conduction band is 0.01 eV higher at the zone-boundary point k = (0, 0, 0.5) than at Γ. Here k is in the reciprocal axes of the conventional cell.", "On r²SCAN's bands, all moved by one shift, the equation binds the lowest singlet exciton by 0.51 eV below the least direct gap, with an electronic permittivity of 4.69 in the random-phase approximation, after numerical corrections to the 0.45 and 0.45 eV that meshes of 6 and 12 k-points give. On G₀W₀'s own levels, by a run on a coarse mesh, that becomes 0.50 eV.", "The lowest singlet is dark, with an oscillator strength under 0.0001 per nm³. It sets the optical gap all the same, since it can still absorb a little, by itself or with a phonon. The first bright line lies about 31 meV above it.", "Optical gap: 3.68 eV, with a numerical error of about 0.07 eV. The binding energy is taken off the band gap, which lies a little under the least direct one.", "Spin–orbit coupling narrows r²SCAN's gap by 0.19 eV, which isn't included."], "on_the_method": {"uncertainty_of_the_calculation": {"optical gap": "0.07 eV"}}}, "run_times": {"this_calculation": ["G₀W₀@r²SCAN quasiparticle energies with their ground state, 3 runs (68 atoms): from 46 s (1 k-point, 2,468 bands, 100 eV screening cutoff) to 2.0 min (2 k-points, 2,468 bands, 100 eV screening cutoff) on 16 vCPUs, summing to 3.6 min.", "G₀W₀@r²SCAN quasiparticle energies with their ground state, 3 runs (68 atoms): from 76 s (1 k-point, 4,941 bands, 165 eV screening cutoff) to 4.1 min (1 k-point, 9,461 bands, 260 eV screening cutoff) on 60 vCPUs (AMD EPYC), summing to 7.0 min.", "r²SCAN single point with band energies, 5 runs (68 atoms): from 22 s (12 k-points, bands at 5 k-points) to 66 s (40 k-points, bands at 53 k-points) on 16 vCPUs, summing to 3.1 min.", "r²SCAN DFPT permittivity and Born charges with their ground state (68 atoms, 24 k-points, 144-point k-mesh for the field's response in a reduced basis): 23 min on 32 vCPUs (AMD EPYC).", "BSE@r²SCAN singlet and triplet excitons with their ground state and RPA screening, 2 runs (68 atoms, 6 k-points, 105 valence and 12 conduction bands, 771 empty bands in the screening, 50 eV screening cutoff): 6.6 to 8.0 min each on 16 vCPUs (Intel Xeon).", "BSE@r²SCAN singlet and triplet excitons with their ground state and RPA screening, 2 runs (68 atoms): 22 min (12 k-points, 105 valence and 12 conduction bands, 771 empty bands in the screening, 50 eV screening cutoff) and 48 min (6 k-points, 113 valence and 47 conduction bands, 2,516 empty bands in the screening, 110 eV screening cutoff) on 32 vCPUs (AMD EPYC).", "BSE@G₀W₀@r²SCAN singlet exciton with its quasiparticle energies and ground state (68 atoms, 6 k-points, 105 valence and 12 conduction bands, 2,180 empty bands in the screening, 100 eV screening cutoff): 55 min on 32 vCPUs (AMD EPYC).", "r²SCAN+SOC single point with band energies (68 atoms, 12 k-points, with a search for the band edges over many further k-points): 2.8 min on 16 vCPUs (AMD EPYC).", "Together these used 92 vCPU-hours."]}}